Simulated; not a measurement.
{"formula": "ZnO", "space_group": "P6_3mc", "property": "a dopant's or impurity's charge states, levels and formation energy", "of": {"defect": "Pb on Zn's site"}, "series": ["Guests on Zn's site in ZnO (P6_3mc)", "Pb on Zn's site in different crystals"], "results": {"r²SCAN": {"method": {"name": "r²SCAN supercell at one k-point, searched from several starting structures in PBEsol, corrected for its size, and set against HSE06's band edges, with the energies of the states that are stable or nearly so from a larger supercell of 140 atoms", "program": "VASP 6.6.1 for the supercells and the alignment of the band edges, and our DFT code for the host's permittivities, gap in HSE06 and competing phases, with our own scripts for the search, the relaxations and the size correction", "known_error": "As it's run here, against 16 measured levels of s and p elements on a site (12 in Si or Ge), this method was 0.09 eV off on average, or 7% of the gap (34% at worst), where guessing mid-gap is 31% off. That passed our mark. It gave no value for 2 more. The tests of the method as it's run here weren't blind: the calculation, and our rules for which values count, were refined after results on those cases had been seen, though nothing was fitted to them. Formation energies were checked only for 8 interstitial 3d metals in Si, and were 0.43 eV (16%) from measured ones on average, and mostly too low.", "formation_energies": "They are VASP's, all lowered by 0.07 eV, which is our DFT code's difference from it on single points at a charge of +1, each with its own elements. That is because VASP's PAW files here are lighter."}, "values": {"host_band_gap_in_HSE06_eV": 2.54, "stable_charges": [2, 1, 0], "further_charges_may_be_stable": true, "transition_levels": [{"charges": "+2/+1", "above_valence_band_eV": 0.99, "below_conduction_band_eV": 1.55}, {"charges": "+1/0", "above_valence_band_eV": 1.48, "below_conduction_band_eV": 1.07}], "formation_energy_with_fermi_level_at_valence_band_top_eV": {"+2": -1.24, "+1": -0.25, "0": 1.23}, "formation_energy_with_fermi_level_in_mid_gap_eV": 1.03, "growth_for_these_energies": {"favours_the_defect": "most", "chemical_potentials_from_elements_at_0_K_eV": {"Pb": 0.0, "Zn": -0.79}, "in_equilibrium_with": ["solid PbO from the Materials Project"]}, "unpaired_electrons": {"+2": 0, "+1": 1, "0": 0}, "capture_of_a_carrier": {"charge_before": 0, "captures": "hole", "zero_phonon_line_eV": 1.48, "relaxation_energy_eV": 0.62, "mean_phonon_energy_meV": 47, "huang_rhys_factor": 13.1, "classical_barrier_to_nonradiative_capture_eV": 0.3, "emission_peak_if_radiative_eV": 0.86, "emission_width_at_300_K_eV": 0.47}}, "bader_charges": {"method": "Bader's partition of r²SCAN's density in our DFT code, on VASP's structures and spins, in units of e. They are usually much smaller than formal charges.", "by_the_cell's_charge": {"+2": {"guest": 1.94, "atom_that_it_replaces": 1.29, "nearest_neighbours": [{"element": "O", "count": 4, "mean_charge": -1.17, "in_the_perfect_crystal": -1.29}]}, "+1": {"guest": 1.59, "atom_that_it_replaces": 1.29, "nearest_neighbours": [{"element": "O", "count": 4, "mean_charge": -1.21, "in_the_perfect_crystal": -1.29}]}, "0": {"guest": 1.31, "atom_that_it_replaces": 1.29, "nearest_neighbours": [{"element": "O", "count": 4, "mean_charge": -1.27, "in_the_perfect_crystal": -1.29}]}}}, "second_code": {"method": "Our DFT code repeated the stable states in r²SCAN as single points on VASP's structures and spins, with its own PAW files and its own energies of the elements. It then searched each for a lower electronic state, with the spin free and the atoms held. The structures, the band edges, any change in a larger supercell and any hydrogen-like estimate are taken from the first calculation, so those aren't checked.", "levels_above_valence_band": {"(+2/+1)": {"VASP_eV": 0.99, "dft_eV": 1.04, "difference_as_percent_of_the_gap": 2.0}, "(+1/0)": {"VASP_eV": 1.48, "dft_eV": 1.52, "difference_as_percent_of_the_gap": 1.6}}, "formation_energy_from_the_elements_in_mid_gap": {"VASP_eV": 1.89, "dft_eV": 1.82, "difference_as_percent": -3.9}, "search_by_charge": {"+2": "It found no state more than 0.05 eV lower.", "+1": "It found no state more than 0.05 eV lower.", "0": "It found no state more than 0.05 eV lower."}}, "g0w0": {"method": "Our DFT code ran G₀W₀ from r²SCAN, without spin–orbit coupling, on the host's own cell, with a k-mesh of 5×5×3, and on the defect's closed shells, with the supercell's 72 sites and one k-point. A closed shell's quasiparticle gives the level with the atoms held, and our own code corrects that for the cell's size, taking its charge as a point. VASP's energy of the relaxation that follows is added where an electron leaves, and subtracted where one arrives. A level that takes several electrons at once is the mean of its steps. These levels weren't converged in the cell's size or checked against measurements, and a d or f level can depend strongly on the functional from which G₀W₀ starts.", "host's_gap_eV": 3.06, "levels": {"(+2/+1)": {"r²SCAN's_level_as_percent_of_HSE06's_gap": 39, "G₀W₀'s_level_above_its_valence_band_eV": 1.17, "as_percent_of_its_gap": 38, "steps": [{"from_charge": 2, "to_charge": 1, "G₀W₀'s_level_with_the_atoms_held_eV": 1.79, "r²SCAN's_relaxation_energy_eV": 0.64, "change_in_a_larger_supercell_eV": 0.02}]}, "(+1/0)": {"r²SCAN's_level_as_percent_of_HSE06's_gap": 58, "G₀W₀'s_level_above_its_valence_band_eV": 1.72, "as_percent_of_its_gap": 56, "steps": [{"from_charge": 0, "to_charge": 1, "G₀W₀'s_level_with_the_atoms_held_eV": 1.11, "r²SCAN's_relaxation_energy_eV": 0.62, "change_in_a_larger_supercell_eV": -0.01}]}}}}, "HSE06": {"method": {"name": "HSE06 supercell at one k-point, with the atoms relaxed from where r²SCAN left them after a search in PBEsol, and corrected for its size, with r²SCAN's changes of energy in a larger supercell of 140 atoms", "program": "Our DFT code, after the semilocal runs in VASP 6.6.1, with our own scripts for the search, the relaxations and the size correction", "known_error": "As it's run here, against 18 measured levels of s and p elements on a site (13 in Si or Ge), this method was 0.08 eV off on average, or 9% of the gap (36% at worst), and mostly too high, where guessing mid-gap is 32% off. That passed our mark. The tests of the method as it's run here weren't blind: the calculation, and our rules for which values count, were refined after results on those cases had been seen, though nothing was fitted to them."}, "values": {"host_band_gap_eV": 2.54, "stable_charges": [2, 1, 0], "further_charges_may_be_stable": true, "transition_levels": [{"charges": "+2/+1", "above_valence_band_eV": 1.08, "below_conduction_band_eV": 1.47}, {"charges": "+1/0", "above_valence_band_eV": 1.51, "below_conduction_band_eV": 1.03}], "capture_of_a_carrier": {"charge_before": 2, "captures": "electron", "zero_phonon_line_eV": 1.47, "relaxation_energy_eV": 0.75, "mean_phonon_energy_meV": 61, "huang_rhys_factor": 12.4, "classical_barrier_to_nonradiative_capture_eV": 0.17, "emission_peak_if_radiative_eV": 0.71, "emission_width_at_300_K_eV": 0.55}}}, "DD-RSH-CAM": {"method": {"name": "DD-RSH-CAM supercell at one k-point, with the atoms relaxed from where r²SCAN left them after a search in PBEsol, and corrected for its size, with r²SCAN's changes of energy in a larger supercell of 140 atoms", "program": "Our DFT code, after the semilocal runs in VASP 6.6.1, with our own scripts for the search, the relaxations and the size correction", "known_error": "As it's run here, against 16 measured levels of s and p elements on a site (13 in Si or Ge), this method was 0.10 eV off on average, or 10% of the gap (42% at worst), and mostly too high, where guessing mid-gap is 31% off. That passed our mark. It gave no value for 2 more. The tests of the method as it's run here weren't blind: the calculation, and our rules for which values count, were refined after results on those cases had been seen, though nothing was fitted to them."}, "values": {"host_band_gap_eV": 3.94, "stable_charges": [2, 1, 0], "further_charges_may_be_stable": true, "transition_levels": [{"charges": "+2/+1", "above_valence_band_eV": 2.14, "below_conduction_band_eV": 1.8}, {"charges": "+1/0", "above_valence_band_eV": 2.63, "below_conduction_band_eV": 1.31}], "capture_of_a_carrier": {"charge_before": 1, "captures": "hole", "zero_phonon_line_eV": 2.14, "relaxation_energy_eV": 0.98, "mean_phonon_energy_meV": 64, "huang_rhys_factor": 15.4, "classical_barrier_to_nonradiative_capture_eV": 0.34, "emission_peak_if_radiative_eV": 1.16, "emission_width_at_300_K_eV": 0.64}}}}, "agreement": "The functionals r²SCAN, HSE06 and DD-RSH-CAM agree that this defect can turn positive (a donor level), and that it is stable at a charge of +2, +1 and 0. A level counts here however deep it is, and needn't dope the crystal. Further charges may be stable in each. Of the levels that can be compared, (+2/+1) differs most: r²SCAN, HSE06 and DD-RSH-CAM put it 39%, 43% and 54% of the way up their gaps, and differ by 15% of the gap. These results aren't independent: the hybrids start from r²SCAN's structures and spins, or from each other's, and try no other charge, and r²SCAN takes HSE06's band edges.", "formation_energy_from_the_elements_in_mid_gap": {"about": "The guest comes from its element at 0 K, and any atom that it replaces returns to its own, so no compound limits their chemical potentials. The Fermi level is in the middle of HSE06's gap, and each method has its own lowest charge there. The elements have r²SCAN's structures and magnetic orders in each method, but for weak moments and moves worth under 0.05 eV, and any change that r²SCAN found in a larger supercell is added in each. Unless it's noted otherwise, the r²SCAN and rev-vdW-DF2 values are VASP's, shifted by our DFT code's difference from it on single points in r²SCAN. The HSE06 value comes from the same code and supercells as its levels, with no dispersion forces. The rev-vdW-DF2 value comes from single points in VASP on r²SCAN's structures and spins, at each charge within 0.5 eV of the lowest in r²SCAN. HSE06's and rev-vdW-DF2's formation energies haven't been checked against measurements.", "r²SCAN": {"program": "VASP, shifted towards our DFT code", "charge": 1, "energy_eV": 1.82}, "HSE06": {"program": "our DFT code", "charge": 1, "energy_eV": 2.25, "by_charge_with_fermi_level_at_valence_band_top_eV": {"+2": -0.1, "+1": 0.98, "0": 2.49}}, "rev-vdW-DF2": {"program": "VASP, shifted towards our DFT code", "charge": 1, "energy_eV": 1.75}, "agreement": {"on_the_sign": "they agree", "spread_eV": 0.5, "spread_as_percent_of_the_mean_size": 26}}, "explaining_quantities": {"about": "These are for the first supercell, and the charges that came out stable, except those whose energy is only an estimate. Each functional relaxes from the last one's structure, and stops once it's predicted to gain under 8 meV more (16 in r²SCAN, after its first step), so distances may be a few hundredths of an Å off its own minimum, or still the last one's. One k-point can split bonds that should be equal, by as much as 6% for a soft centre in a narrow gap, and so a splitting of that size doesn't show a real distortion. A guest's move off its site may be false too. Orbitals are Kohn–Sham ones at the supercell's one k-point, which misses the band edges, and count from that functional's own valence-band top with no correction for the cell's charge, so they aren't transition levels. The nearest atoms needn't all be bonded.", "host_band_edges_on_r²SCAN's_structure_with_the_mean_potentials_aligned": {"r²SCAN": {"valence_band_top_eV": 0.0, "conduction_band_bottom_eV": 1.23}, "HSE06": {"valence_band_top_eV": -0.91, "conduction_band_bottom_eV": 1.63}}, "host_static_permittivity_in_r²SCAN_principal_values": [8.8, 8.8, 9.7], "r²SCAN": {"moments_and_shares": "within VASP's atomic spheres", "nearest_atoms_of_the_replaced_atom_Å": {"O": [1.97, 1.97, 1.97, 1.98]}, "by_charge": {"+2": {"nearest_atoms_Å": {"O": [2.08, 2.09, 2.09, 2.1]}, "guest_off_its_site_Å": 0.03, "largest_move_of_a_host_atom_Å": 0.15, "the_cell's_moment_μB": 0, "highest_filled_orbital": {"eV": -0.16, "percent_on_the_guest": 0}, "lowest_empty_orbital": {"eV": 0.85, "percent_on_the_guest": 22}}, "+1": {"nearest_atoms_Å": {"O": [2.18, 2.18, 2.19, 2.22]}, "guest_off_its_site_Å": 0.04, "largest_move_of_a_host_atom_Å": 0.28, "the_cell's_moment_μB": 1, "moment_on_the_guest_μB": 0.14, "highest_filled_orbital": {"eV": 0.36, "percent_on_the_guest": 20}, "lowest_empty_orbital": {"eV": 0.97, "percent_on_the_guest": 20}}, "0": {"nearest_atoms_Å": {"O": [2.28, 2.29, 2.29, 2.4]}, "guest_off_its_site_Å": 0.11, "largest_move_of_a_host_atom_Å": 0.53, "the_cell's_moment_μB": 0, "highest_filled_orbital": {"eV": 0.52, "percent_on_the_guest": 17}, "lowest_empty_orbital": {"eV": 2.32, "percent_on_the_guest": 4}}}}, "HSE06": {"moments_and_shares": "Hirshfeld's and Voronoi's, in our DFT code", "nearest_atoms_of_the_replaced_atom_Å": {"O": [1.97, 1.97, 1.97, 1.98]}, "by_charge": {"+2": {"nearest_atoms_Å": {"O": [2.05, 2.06, 2.06, 2.07]}, "guest_off_its_site_Å": 0.03, "largest_move_of_a_host_atom_Å": 0.14, "the_cell's_moment_μB": 0, "highest_filled_orbital": {"eV": -0.2, "percent_on_the_guest": 0}, "lowest_empty_orbital": {"eV": 2.2, "percent_on_the_guest": 22}}, "+1": {"nearest_atoms_Å": {"O": [2.16, 2.16, 2.17, 2.19]}, "guest_off_its_site_Å": 0.03, "largest_move_of_a_host_atom_Å": 0.24, "the_cell's_moment_μB": 1, "moment_on_the_guest_μB": 0.21, "highest_filled_orbital": {"eV": 0.94, "percent_on_the_guest": 25}, "lowest_empty_orbital": {"eV": 2.29, "percent_on_the_guest": 21}}, "0": {"nearest_atoms_Å": {"O": [2.26, 2.26, 2.26, 2.37]}, "guest_off_its_site_Å": 0.13, "largest_move_of_a_host_atom_Å": 0.52, "the_cell's_moment_μB": 0, "highest_filled_orbital": {"eV": 1.07, "percent_on_the_guest": 21}, "lowest_empty_orbital": {"eV": 3.62, "percent_on_the_guest": 2}}}}, "DD-RSH-CAM": {"moments_and_shares": "Hirshfeld's and Voronoi's, in our DFT code", "nearest_atoms_of_the_replaced_atom_Å": {"O": [1.97, 1.97, 1.97, 1.98]}, "by_charge": {"+2": {"nearest_atoms_Å": {"O": [2.02, 2.03, 2.04, 2.05]}, "guest_off_its_site_Å": 0.03, "largest_move_of_a_host_atom_Å": 0.14, "the_cell's_moment_μB": 0, "highest_filled_orbital": {"eV": -0.22, "percent_on_the_guest": 0}, "lowest_empty_orbital": {"eV": 3.74, "percent_on_the_guest": 21}}, "+1": {"nearest_atoms_Å": {"O": [2.14, 2.15, 2.16, 2.17]}, "guest_off_its_site_Å": 0.04, "largest_move_of_a_host_atom_Å": 0.23, "the_cell's_moment_μB": 1, "moment_on_the_guest_μB": 0.2, "highest_filled_orbital": {"eV": 1.47, "percent_on_the_guest": 28}, "lowest_empty_orbital": {"eV": 3.85, "percent_on_the_guest": 20}}, "0": {"nearest_atoms_Å": {"O": [2.23, 2.23, 2.23, 2.42]}, "guest_off_its_site_Å": 0.09, "largest_move_of_a_host_atom_Å": 0.53, "the_cell's_moment_μB": 0, "highest_filled_orbital": {"eV": 1.63, "percent_on_the_guest": 25}, "lowest_empty_orbital": {"eV": 5.04, "percent_on_the_guest": 3}}}}}, "structure": {"host": {"relaxed_in": "r²SCAN", "relaxed_by": "our DFT code", "cell": {"a": 3.235, "c": 5.212}, "sites": [["Zn", "2b", "1/3", "2/3", 0], ["O", "2b", "1/3", "2/3", 0.3796]], "starting_structure": "a measured one from the Crystallography Open Database"}, "defect_in_r²SCAN": {"supercell_vectors_Å": [[9.706, 0.0, 0.0], [4.853, 8.406, 0.0], [0.0, 0.0, 10.423]], "the_16_nearest_atoms_from_the_guest_by_charge_Å": {"+2": [["O", -0.02, 1.98, -0.64], ["O", 1.71, -1.01, -0.64], ["O", -1.72, -1.0, -0.64], ["O", -0.02, -0.01, 2.1], ["O", -0.01, -0.01, -3.08], ["Zn", -0.02, 1.91, -2.7], ["Zn", 1.66, -0.98, -2.7], ["Zn", 1.68, 2.87, 0.07], ["Zn", 3.32, 0.01, 0.07], ["Zn", -1.68, -0.98, -2.7], ["Zn", -1.7, 2.87, 0.07], ["Zn", 1.63, -2.91, 0.06], ["Zn", -3.34, 0.01, 0.06], ["Zn", -1.65, -2.9, 0.06], ["Zn", -0.02, 1.93, 2.74], ["Zn", 1.67, -1.0, 2.74]], "+1": [["O", -1.77, -1.02, -0.75], ["O", -0.01, 2.05, -0.76], ["O", 1.77, -1.04, -0.76], ["O", -0.02, -0.02, 2.22], ["O", -0.01, -0.01, -3.22], ["Zn", 1.65, 2.85, -0.03], ["Zn", 3.3, 0.0, -0.03], ["Zn", -1.67, 2.85, -0.02], ["Zn", -0.02, 1.93, 2.68], ["Zn", -3.31, 0.0, -0.02], ["Zn", 1.67, -0.99, 2.68], ["Zn", -1.65, -2.87, -0.02], ["Zn", 1.63, -2.88, -0.02], ["Zn", -1.71, -0.99, 2.68], ["Zn", -0.01, 1.9, -2.76], ["Zn", 1.65, -0.97, -2.76]], "0": [["O", -1.83, -1.05, -0.88], ["O", 1.83, -1.05, -0.88], ["O", 0.0, 2.11, -0.88], ["O", -0.01, 0.0, 2.4], ["Zn", 1.67, -0.97, 2.62], ["Zn", -0.01, 1.93, 2.61], ["Zn", -1.7, -0.97, 2.62], ["Zn", 1.63, -2.83, -0.11], ["Zn", -1.65, -2.83, -0.11], ["Zn", 3.27, 0.01, -0.11], ["Zn", -1.64, 2.84, -0.11], ["Zn", 1.64, 2.84, -0.11], ["Zn", -3.28, 0.01, -0.11], ["O", -0.01, 0.0, -3.36], ["Zn", 1.64, -0.95, -2.84], ["Zn", -1.66, -0.95, -2.83]]}}}, "notes": {"on all the methods": ["Charges from +2 to 0 were calculated, in a supercell of 72 atoms whose images lie 9.7 Å apart. There, at one mean-value k-point, away from Γ, VASP relaxed 23 defect structures with PBEsol, and then, with r²SCAN, the best at each charge that the defect held. A relaxation stops, often at its first step in the second functional, once it is predicted to gain under 4 meV more in the first or 8 meV in the second (16 after its first step), and that gain is counted. One that runs out of steps may have up to 50 meV left. The size correction (after Kumagai and Oba) uses a static permittivity of 8.8 to 9.7 by axis. Of the structures in PBEsol, 12 began from random distortions, at charges of +2, +1 and 0. Where PBEsol left other forms near the best there, the lowest few were relaxed in r²SCAN too. That stage found no clearly lower state that is counted.", "Spin–orbit coupling is left out, and could move a level in the 6p shell of Pb by half an eV or more, though hardly one in its 6s shell. No run was made at a negative charge, since the search stops where PBEsol shows no level of the defect's own for more electrons, so such a state isn't ruled out.", "Only the nearest neighbours are listed, so longer bonds may be left out.", "Every value leaves out spin–orbit coupling, which in r²SCAN narrows the host's gap by 0.02 eV (2%).", "The host was relaxed with its symmetry kept. On a coarser k-mesh that both codes took, VASP's gap with the supercell's PAW files differs from our DFT code's in HSE06 by −0.058 eV (−2.3%), and in DD-RSH-CAM by −0.083 eV (−2.1%). The conduction-band bottom is set by our DFT code's gap, so depths below it from VASP's cells would change by as much against VASP's own.", "DD-RSH-CAM's share of exact exchange comes from the electronic permittivity in r²SCAN, and wasn't made self-consistent. Fitted to the screening in the random-phase approximation on r²SCAN's bands, its inverse range is 1.40 Å⁻¹.", "The search can still miss a lower structure. In 91 settled defects of a random sample, twelve further random starting structures at each charge that they held lowered the least energy at some Fermi level by over 0.1 eV in 11, in r²SCAN's first supercell. The median of those falls was 0.4 eV (17% of the gap), and the largest 1.9 eV. Counting unstable charges too, 27 of 424 states fell by over 0.1 eV. This record's values include no such further random structures.", "To scale any error here, 0.1 eV is 3.9% of this crystal's gap in HSE06. The tests and other runs of ours that the methods' notes cite mostly used earlier builds of the programs."], "on r²SCAN": ["Aligned by the mean electrostatic potential, HSE06's valence-band top lies 0.92 eV below r²SCAN's, and its conduction-band bottom 0.40 eV above r²SCAN's, whose gap is 1.23 eV with the supercell's settings. Unless it is said below, a deep level stays put while those edges move, so its depth changes by that edge's shift.", "With r²SCAN, VASP also relaxed the states that are stable or nearly so in a larger supercell, of 140 atoms whose images lie 12.4 Å apart, and corrected them likewise. That changed their energies by −0.09 eV at +2, −0.07 eV at +1 and −0.08 eV at 0. The results include those changes, while the structures and the relaxation that follows a capture are the first cell's. Any other charge takes the change of the nearest one that was repeated. Counting from the valence-band top, the first cell alone gave (+2/+1) at 0.97 eV; (+1/0) at 1.48 eV.", "At a charge of +2, it has 4 O at 2.09 Å, where Zn had 4 O at 1.97 Å. At a charge of +1, with one unpaired electron and 83% of the atoms' spin on four O and one Pb, it has 4 O at 2.18 to 2.22 Å, where Zn had 4 O at 1.97 Å. At a charge of 0, it has 4 O at 2.28 to 2.40 Å, where Zn had 4 O at 1.97 Å.", "At a charge of 0 the defect can capture a hole from the valence-band top, which frees 1.48 eV. The atoms then move, by 1.9 amu^½ Å in mass-weighted distance, and give 0.62 eV to phonons, so the emission peaks at 0.86 eV. Of that relaxation, 0.22 eV is the correction for the cell's size, mostly for the ions' polarisation beyond it. The motion and its forces are only those within the cell. By the forces that set off that motion, the phonons' mean energy is 47 meV, and so the Huang–Rhys factor is 13. That makes the band 0.40 eV wide at half its height in the cold, and 0.47 eV at 300 K. The two states' parabolas cross 0.30 eV up, which is the classical barrier to capture without light. Any error in HSE06's gap passes into these energies. Stiff modes rule the phonons' mean energy, so the Huang–Rhys factor is a lower bound. In our tests of an earlier version of this method in GaN, emission peaks were 0.15 to 0.9 eV too low, or 4 to 26% of its gap.", "O₂ is taken as no richer than at 1000 K and 1 bar, and all else is at 0 K. With the Fermi level less than 0.62 eV above the valence-band top its energy is below zero, so it would form until it had pushed the Fermi level back.", "HSE06 often makes so wide a gap too narrow, by a few tenths of an eV or, in the widest, by over 2 eV, so levels may lie further from one edge or both than is given, and one just inside the true gap may be missed. The edges' error also passes into the formation energies of charged states, and of those with a shallow or localised carrier.", "The chemical potentials rest on energies at 0 K in r²SCAN, by our DFT code, of the elements, the host and any competing phases, each relaxed within its symmetry and searched for lower magnetic states in small cells. Those phases were picked from lists of known and predicted crystals by earlier calculations and learned potentials' estimates, so one may have been missed. Unmeasured cells that seem to be only the host with a little of the guest weren't counted.", "The formation energy depends only on the difference between the two chemical potentials, and other pairs may give the same."], "on HSE06": ["Our DFT code then relaxed the perfect cell and three of the defect's structures in HSE06, on the same lattice. The perfect cell's atoms moved by up to 0.01 Å, which gained 0.00 eV, and the defect's structures were given the same moves beforehand. The valence-band top and the gap of 2.54 eV are HSE06's by our DFT code for the crystal's own cell, whose atoms were relaxed likewise, but on a k-mesh and with its symmetry kept. That hardly changed the gap.", "At each structure's end our DFT code searched for a lower electronic state, with the net spin free. The atoms were held in that search, so it can miss a state that is lower only once they have moved. For the states that count it found none more than 0.03 eV lower.", "With r²SCAN, VASP also relaxed the states that are stable or nearly so in a larger supercell, of 140 atoms whose images lie 12.4 Å apart, and corrected them likewise. That changed their energies by −0.09 eV at +2, −0.07 eV at +1 and −0.08 eV at 0. HSE06 wasn't run in that cell, and its energies at those charges are given the same changes. Any other charge takes the change of the nearest one that was repeated.", "As the Fermi level rises through the gap, the defect's charge goes from +2 to +1, then 0. (+2/+1) lies 1.08 eV above the valence-band top and 1.47 eV below the conduction-band bottom. (+1/0) lies 1.51 eV above the valence-band top and 1.03 eV below the conduction-band bottom. No negative state was found to be stable in the gap.", "Counting from the valence-band top, the study from r²SCAN's energies, in the same gap, has (+2/+1) at 0.99 eV; (+1/0) at 1.48 eV.", "At a charge of +2, it has 4 O at 2.06 Å, where Zn had 4 O at 1.97 Å. At a charge of +1, with one unpaired electron and 83% of the atoms' spin on one Pb and four O, it has 4 O at 2.16 to 2.19 Å, where Zn had 4 O at 1.97 Å. At a charge of 0, it has 4 O at 2.26 to 2.37 Å, where Zn had 4 O at 1.97 Å.", "The defect's own relaxation in HSE06 gained 0.06 eV at +2, 0.02 eV at +1 and 0.03 eV at 0.", "At a charge of +2 the defect can capture an electron from the conduction-band bottom, which frees 1.47 eV. The atoms then move, by 1.7 amu^½ Å in mass-weighted distance, and give 0.75 eV to phonons, so the emission peaks at 0.71 eV. Of that relaxation, 0.23 eV is the correction for the cell's size, mostly for the ions' polarisation beyond it. The motion and its forces are only those within the cell. By the forces that set off that motion, the phonons' mean energy is 61 meV, and so the Huang–Rhys factor is 12. That makes the band 0.50 eV wide at half its height in the cold, and 0.55 eV at 300 K. The two states' parabolas cross 0.17 eV up, which is the classical barrier to capture without light. Any error in HSE06's gap passes into these energies. Stiff modes rule the phonons' mean energy, so the Huang–Rhys factor is a lower bound. This hybrid's light, as it's calculated here, wasn't checked against measurement.", "HSE06 often makes so wide a gap too narrow, by a few tenths of an eV or, in the widest, by over 2 eV, so levels may lie further from one edge or both than is given, and one just inside the true gap may be missed."], "on DD-RSH-CAM": ["Our DFT code then relaxed the perfect cell and three of the defect's structures in DD-RSH-CAM, on the same lattice. The perfect cell's atoms moved by up to 0.01 Å, which gained 0.01 eV, and the defect's structures were given the same moves beforehand. The valence-band top and the gap of 3.94 eV are DD-RSH-CAM's by our DFT code for the crystal's own cell, whose atoms were relaxed likewise, but on a k-mesh and with its symmetry kept. That hardly changed the gap. DD-RSH-CAM's share of exact exchange falls from 100% at short range to 23% at long range, which is the inverse of the crystal's electronic permittivity, and is half way between at 0.3 Å.", "At each structure's end our DFT code searched for a lower electronic state, with the net spin free. The atoms were held in that search, so it can miss a state that is lower only once they have moved. For the states that count it found none more than 0.03 eV lower.", "With r²SCAN, VASP also relaxed the states that are stable or nearly so in a larger supercell, of 140 atoms whose images lie 12.4 Å apart, and corrected them likewise. That changed their energies by −0.09 eV at +2, −0.07 eV at +1 and −0.08 eV at 0. DD-RSH-CAM wasn't run in that cell, and its energies at those charges are given the same changes. Any other charge takes the change of the nearest one that was repeated.", "As the Fermi level rises through the gap, the defect's charge goes from +2 to +1, then 0. (+2/+1) lies 2.14 eV above the valence-band top and 1.80 eV below the conduction-band bottom. (+1/0) lies 2.63 eV above the valence-band top and 1.31 eV below the conduction-band bottom. No negative state was found to be stable in the gap.", "Counting from the valence-band top, the study from r²SCAN's energies, in HSE06's gap of 2.5 eV, has (+2/+1) at 0.99 eV; (+1/0) at 1.48 eV. That puts (+2/+1) 1.55 eV and (+1/0) 1.07 eV below HSE06's conduction-band bottom.", "At a charge of +2, it has 4 O at 2.02 to 2.05 Å, where Zn had 4 O at 1.97 Å. At a charge of +1, with one unpaired electron and 87% of the atoms' spin on one Pb and four O, it has 4 O at 2.14 to 2.17 Å, where Zn had 4 O at 1.97 Å. At a charge of 0, it has 4 O at 2.23 to 2.42 Å, where Zn had 4 O at 1.97 Å.", "The defect's own relaxation in DD-RSH-CAM gained 0.13 eV at +2, 0.05 eV at +1 and 0.05 eV at 0.", "At a charge of +1 the defect can capture a hole from the valence-band top, which frees 2.14 eV. The atoms then move, by 1.6 amu^½ Å in mass-weighted distance, and give 0.98 eV to phonons, so the emission peaks at 1.16 eV. Of that relaxation, 0.27 eV is the correction for the cell's size, mostly for the ions' polarisation beyond it. The motion and its forces are only those within the cell. By the forces that set off that motion, the phonons' mean energy is 64 meV, and so the Huang–Rhys factor is 15. That makes the band 0.59 eV wide at half its height in the cold, and 0.64 eV at 300 K. The two states' parabolas cross 0.34 eV up, which is the classical barrier to capture without light. Any error in DD-RSH-CAM's gap passes into these energies. Stiff modes rule the phonons' mean energy, so the Huang–Rhys factor is a lower bound. This hybrid's light, as it's calculated here, wasn't checked against measurement.", "In our tests on oxides of Zn, Cd or main-group metals, DD-RSH-CAM's gap was usually wider than the measured one, in nine of them by 0.7 eV on average. So this gap may be too wide, and levels may lie nearer one edge or both than is given."]}, "run_times": ["HSE06 single point, with a search for lower states, in our DFT code (72 atoms): 217 s on 8 vCPUs (AMD EPYC).", "HSE06 relaxation, with a search for lower states, in our DFT code (72 atoms): 137 s on 8 vCPUs (AMD EPYC).", "HSE06 band edges of the host in our DFT code (4 atoms): 7 s on 16 vCPUs (AMD EPYC).", "HSE06 relaxation of the host's own cell in our DFT code (4 atoms): 24 s on 8 vCPUs (Intel Xeon).", "HSE06 band edges of the host in our DFT code (4 atoms): 31 s on 8 vCPUs (Intel Xeon).", "HSE06 relaxation, with a search for lower states, in our DFT code, 2 runs (72 atoms): 18 to 28 s each on one H200.", "HSE06 relaxation, with a search for lower states, in our DFT code (72 atoms): 16 s on one H100.", "DD-RSH-CAM single point, with a search for lower states, in our DFT code (72 atoms): 311 s on 8 vCPUs (AMD EPYC).", "DD-RSH-CAM relaxation, with a search for lower states, in our DFT code (72 atoms): 222 s on 8 vCPUs (AMD EPYC).", "DD-RSH-CAM band edges of the host in our DFT code (4 atoms): 9 s on 16 vCPUs (AMD EPYC).", "DD-RSH-CAM relaxation of the host's own cell in our DFT code (4 atoms): 46 s on 8 vCPUs (Intel Xeon).", "DD-RSH-CAM band edges of the host in our DFT code (4 atoms): 44 s on 8 vCPUs (Intel Xeon).", "DD-RSH-CAM relaxation, with a search for lower states, in our DFT code, 3 runs (72 atoms): 26 to 33 s each on one H100.", "HSE06 single point, with a search for lower states, in our DFT code (72 atoms): 18 s on one H200.", "DD-RSH-CAM single point, with a search for lower states, in our DFT code (72 atoms): 17 s on one H100.", "HSE06 single point of a reference in our DFT code, 2 runs (1 to 2 atoms): 18 to 28 s each on 8 vCPUs (AMD EPYC).", "r²SCAN single point, with a search for lower states, in our DFT code, 4 runs (72 atoms): 30 to 133 s each on 8 vCPUs (AMD EPYC).", "r²SCAN single point of a reference in our DFT code, 2 runs (1 to 2 atoms): 4 to 6 s each on 8 vCPUs (AMD EPYC).", "G₀W₀ of the host in our DFT code (4 atoms): 5 s on 32 vCPUs (AMD EPYC).", "G₀W₀ of a doped supercell in our DFT code, 2 runs (72 atoms): 75 to 78 s each on 16 vCPUs (AMD EPYC)."]}